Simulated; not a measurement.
{"layers_of": "F", "formula": "F", "series": "Only the coverage changes.", "face": "Mo₃Si(110)", "about": "Part of a network of reactions for the thermal atomic layer deposition of Mo3Si on itself. The slab was cut from the crystal at rev-vdW-DF2's lattice (a = 4.891 Å), and is 6.7 Å thick, with its lowest 44% of atoms held and Si outermost. In rev-vdW-DF2 it had the lowest surface energy of 15 endings of 5 low-index faces that aren't polar, each in its smallest cell, at chemical potentials midway between those of the film's equilibria with its two neighbouring solids. In rev-vdW-DF2's tests of this slab with Cl, CO and an adatom, a finer k-mesh than the energies' moved an energy of adsorption by up to 0.008 eV (0.5%), a wider cell (where the site was the same) by 0.005 eV (0.3%), and more held layers by 0.05 eV (3.1%), where the percentages are of those energies' mean size.", "method": "Plane-wave PAW DFT in our DFT code. rev-vdW-DF2 made the structures and vibrations, from starts that learned potentials proposed, and r²SCAN+rVV10, optB88-vdW and RPBE are single points on those structures. optB88-vdW is close kin to rev-vdW-DF2, so their agreement shows little. RPBE has no dispersion, so it binds large fragments too weakly, to the slab and to each other. A star marks what is adsorbed. Energies are electronic, with no zero-point energy unless they say so. PET-MAD ran with D3 dispersion. The slab is Mo48Si24, with its lowest 32 atoms held, in a cell of 1.35 nm² by 22.5 Å, with a dipole correction. Its k-mesh is 2×2 shifted for structures and 3×3 shifted for energies, which are extrapolated from a Gaussian smearing of 0.2 eV. Each energy had a search for lower electronic states. rev-vdW-DF2's also tested for a magnet, and the other methods have spin only where it found one. Each layer is the lowest that was found with every copy whole and touching the slab, and with no atom of the slab over about 1.8 Å from its site. It has to repeat with the cell, so an order that doesn't fit is missed. Copies may not come within bonding distance, of about 1.25 single bonds, except by metal, Si or B atoms, or as bare P. Nothing here tests a layer against breaking up, or against a compound of the film.", "known_errors": ["Against 9 binding energies of H, O and small molecules on Ru, Rh and Ir, derived from measurements, the mean absolute error was 0.33 eV (29% of the mean size) in rev-vdW-DF2, 0.49 (43%) in r²SCAN+rVV10, 0.33 (29%) in optB88-vdW and 0.29 (25%) in RPBE. In rev-vdW-DF2, all of them were too strong. RPBE's error is mostly that of NH₃ and two alkanes, which it binds too weakly or not at all. In rev-vdW-DF2, 7 differences between them of over 0.2 eV (0.61 on average) were 25% off, and 100% had the right sign. So rev-vdW-DF2 missed our pass mark (0.2 eV and 25%, with differences under 50% off and 85% right in sign). Trends between faces are barely tested. No measured case had a halogen, a precursor or a large ligand, or was on Mo or a compound.", "Against the 7 densest layers seen in vacuum on Ru and Rh, the mean absolute error was 0.10 of a layer (17% of the mean size) in rev-vdW-DF2, 0.14 (23%) in r²SCAN+rVV10, 0.10 (17%) in optB88-vdW and 0.08 (14%) in RPBE. Ours end where one more molecule binds by under 30 kT, partly at assumed temperatures, and Cl's and Br's were 56% and 31% too dense in rev-vdW-DF2, though slow sticking may limit the measured ones. Against 2 measured falls of binding with coverage on Ru, the mean absolute error was 0.18 eV (41% of the mean size) in rev-vdW-DF2, 0.15 (34%) in r²SCAN+rVV10, 0.18 (40%) in optB88-vdW and 0.07 (16%) in RPBE. So rev-vdW-DF2 met our pass mark (20% in the layers, and 0.2 eV and 50% in the falls). No measured case was of a large ligand, or on Mo or a compound.", "For 42 random fragments and faces, a search twice as long from another seed differed by 0.010 eV a copy on average over 216 counts (4% of their mean change with coverage), and 0.24 at worst, where no atom of the slab had moved by over 0.8 Å. Where one had, it was 0.037 eV a copy on average over 69 counts (11% of their mean change with coverage), and 0.23 at worst.", "In 54 random cases with no spin in the narrower cells, VASP's r²SCAN+rVV10 gave the changes in a copy's mean energy with coverage within 0.011 eV of this program's on average (2.4% of their mean size), and 0.05 eV at worst."], "search": "At each count the learned potential PET-MAD began 64 to 112 relaxations, of ordered and random arrangements and of changes to the lowest. Another learned potential also ranked the lowest, with short anneals. DFT relaxed up to 4 of each count, and a lower one may exist.", "reaction": "½ F2(g) → F*", "how_to_read": "A further copy's energy is the mean for those added since the row before. Structures have z from the clean slab's highest atom. Only the last listed copy vibrates, with everything else still, and it needn't be a typical one.", "clean_face_in_rev-vdW-DF2": {"sides_Å": [[11.98, 0.0], [-3.99, 11.3]], "repeats_of_its_smallest_cell": 4, "work_function_eV": 4.7, "highest_atoms_Å": "Mo 9.42 0.62 -2.37; Mo 5.43 3.44 -2.37; Mo -2.56 9.09 -2.37; Mo 1.44 6.27 -2.37; Mo 6.55 0.79 -2.37; Mo 2.56 3.61 -2.37; Mo 6.55 9.26 -2.37; Mo -1.44 6.44 -2.37; Mo 3.99 7.77 -1.53; Mo 0.00 10.59 -1.53; Mo 7.99 4.94 -1.53; Mo 0.00 2.12 -1.53; Mo 2.00 9.18 -1.52; Mo 2.00 0.71 -1.53; Mo 5.99 6.35 -1.53; Mo 9.98 3.53 -1.53; Mo 4.45 10.52 -0.58; Mo 4.45 2.05 -0.58; Mo 8.44 7.70 -0.58; Mo 0.45 4.88 -0.58; Mo 7.53 2.18 -0.58; Mo 3.54 5.01 -0.58; Mo 7.53 10.66 -0.58; Mo -0.45 7.83 -0.58; Si 6.04 0.06 0.00; Si 2.04 2.89 0.00; Si 6.04 8.54 0.00; Si -1.95 5.71 0.00; Si 1.95 7.00 0.00; Si -2.04 9.82 0.00; Si 5.94 4.17 0.00; Si 9.94 1.35 0.00"}, "layers": [{"copies": 1, "per_nm²": 0.7, "each_further_copy_eV": {"rev-vdW-DF2": -3.91, "r²SCAN+rVV10": -4.06, "optB88-vdW": -3.97, "RPBE": -3.71, "range": "0.35 eV, 9% of their mean size (0.15 eV without RPBE)", "signs": "agree"}, "in_rev-vdW-DF2": {"copies_by_their_bonds": {"F to 1 Si": 1}, "bonds_to_the_slab_Å": {"F–Si": "1.64"}, "mean_bader_charge_e": -0.88, "work_function_eV": 4.95, "largest_move_of_a_slab_atom_Å": 0.16, "the_last_copy's_wavenumbers_cm-1": "103 124 590", "structure_Å": "F -1.79 10.18 1.74"}}, {"copies": 4, "per_nm²": 3.0, "each_further_copy_eV": {"rev-vdW-DF2": -3.88, "r²SCAN+rVV10": -4.04, "optB88-vdW": -3.94, "RPBE": -3.68, "range": "0.36 eV, 9% of their mean size (0.16 eV without RPBE)", "signs": "agree"}, "mean_of_all_copies_eV": {"rev-vdW-DF2": -3.89, "r²SCAN+rVV10": -4.05, "optB88-vdW": -3.94, "RPBE": -3.69}, "in_rev-vdW-DF2": {"copies_by_their_bonds": {"F to 1 Si": 4}, "bonds_to_the_slab_Å": {"F–Si": "1.63"}, "to_the_nearest_other_copy_Å": "4.89", "mean_bader_charge_e": -0.87, "work_function_eV": 5.68, "largest_move_of_a_slab_atom_Å": 0.14, "the_last_copy's_wavenumbers_cm-1": "102 122 602", "structure_Å": "F -1.81 10.15 1.73; F 2.19 7.33 1.73; F 10.17 1.68 1.73; F 6.18 4.50 1.73"}}, {"copies": 8, "per_nm²": 5.9, "each_further_copy_eV": {"rev-vdW-DF2": -3.8, "r²SCAN+rVV10": -3.98, "optB88-vdW": -3.85, "RPBE": -3.59, "range": "0.39 eV, 10% of their mean size (0.18 eV without RPBE)", "signs": "agree"}, "mean_of_all_copies_eV": {"rev-vdW-DF2": -3.85, "r²SCAN+rVV10": -4.01, "optB88-vdW": -3.9, "RPBE": -3.64}, "in_rev-vdW-DF2": {"copies_by_their_bonds": {"F to 1 Si": 8}, "bonds_to_the_slab_Å": {"F–Si": "1.62"}, "to_the_nearest_other_copy_Å": "3.72", "mean_bader_charge_e": -0.85, "work_function_eV": 6.62, "largest_move_of_a_slab_atom_Å": 0.15, "the_last_copy's_wavenumbers_cm-1": "101 121 627", "structure_Å": "F 1.81 2.56 1.72; F 1.81 11.03 1.72; F 6.18 4.50 1.72; F 10.17 1.68 1.72; F 5.80 8.21 1.72; F -1.81 10.15 1.72; F 2.19 7.33 1.72; F 9.79 5.38 1.72"}}, {"copies": 12, "per_nm²": 8.9, "mean_of_all_copies_eV": {"rev-vdW-DF2": -3.72, "r²SCAN+rVV10": -3.91, "optB88-vdW": -3.78, "RPBE": -3.44}, "in_rev-vdW-DF2": {"copies_by_their_bonds": {"F to 1 Si": 7, "F to 1 Mo and 1 Si": 4, "F to 1 Mo": 1}, "bonds_to_the_slab_Å": {"F–Mo": "1.90 to 2.39", "F–Si": "1.59 to 1.74"}, "to_the_nearest_other_copy_Å": "2.45 to 3.52", "mean_bader_charge_e": -0.82, "work_function_eV": 6.55, "largest_move_of_a_slab_atom_Å": 1.09, "the_last_copy_is_bonded": "F to 1 Mo and 1 Si", "the_last_copy's_wavenumbers_cm-1": "203 304 512", "structure_Å": "F 2.02 2.50 1.69; F 1.86 11.05 1.72; F 5.05 4.13 0.93; F 10.30 1.68 1.71; F 5.73 8.29 1.71; F -1.85 10.30 1.72; F 0.91 7.70 1.23; F 9.73 5.46 1.72; F 2.97 6.29 1.12; F 6.84 5.57 1.89; F 0.56 4.93 1.33; F 7.24 3.13 1.36"}}, {"copies": 16, "per_nm²": 11.8, "mean_of_all_copies_eV": {"rev-vdW-DF2": -3.67, "r²SCAN+rVV10": -3.89, "optB88-vdW": -3.74, "RPBE": -3.35}, "in_rev-vdW-DF2": {"copies_by_their_bonds": {"F to 1 Mo and 1 Si": 8, "F to 1 Si": 7, "F to 1 Mo": 1}, "bonds_to_the_slab_Å": {"F–Mo": "1.89 to 2.34", "F–Si": "1.59 to 1.74"}, "to_the_nearest_other_copy_Å": "2.42 to 3.08", "mean_bader_charge_e": -0.82, "work_function_eV": 6.38, "largest_move_of_a_slab_atom_Å": 1.16, "the_last_copy_is_bonded": "F to 1 Si", "the_last_copy's_wavenumbers_cm-1": "190 216 680", "structure_Å": "F 2.26 7.33 1.69; F 4.47 4.76 1.27; F 0.85 3.97 1.33; F 5.02 9.17 1.13; F 2.88 2.58 0.96; F 1.03 9.90 1.89; F 6.72 5.57 1.99; F 7.20 8.00 1.20; F 3.05 11.07 1.04; F 9.77 5.22 1.71; F 6.49 3.33 1.01; F 4.98 1.03 1.22; F -1.76 10.14 1.69; F 9.65 1.56 1.57; F 7.31 10.63 1.27; F 0.85 1.56 1.95"}}, {"copies": 20, "per_nm²": 14.8, "mean_of_all_copies_eV": {"rev-vdW-DF2": -3.62, "r²SCAN+rVV10": -3.85, "optB88-vdW": -3.69, "RPBE": -3.26}, "in_rev-vdW-DF2": {"copies_by_their_bonds": {"F to 1 Mo and 1 Si": 13, "F to 1 Si": 7}, "bonds_to_the_slab_Å": {"F–Mo": "2.15 to 2.33", "F–Si": "1.59 to 1.76"}, "to_the_nearest_other_copy_Å": "2.35 to 2.72", "mean_bader_charge_e": -0.83, "work_function_eV": 6.29, "largest_move_of_a_slab_atom_Å": 1.18, "the_last_copy_is_bonded": "F to 1 Mo and 1 Si", "the_last_copy's_wavenumbers_cm-1": "225 319 501", "structure_Å": "F 10.84 2.73 1.74; F 2.30 6.06 0.92; F 1.16 1.32 1.89; F 8.72 1.75 1.07; F 2.94 8.22 1.85; F 7.32 8.02 1.24; F -1.81 10.10 1.73; F 3.34 2.26 1.20; F 6.37 5.81 2.12; F 6.75 3.59 1.04; F 10.69 0.30 1.13; F 0.95 10.35 1.83; F 4.47 4.60 1.17; F 3.27 10.87 1.12; F 5.27 9.30 1.11; F 5.64 1.27 0.98; F 9.01 5.18 1.61; F 0.55 7.72 1.25; F 11.34 5.44 1.07; F 1.35 3.64 0.98"}}, {"copies": 24, "per_nm²": 17.7, "mean_of_all_copies_eV": {"rev-vdW-DF2": -3.58, "r²SCAN+rVV10": -3.84, "optB88-vdW": -3.66, "RPBE": -3.19}, "in_rev-vdW-DF2": {"copies_by_their_bonds": {"F to 1 Mo and 1 Si": 16, "F to 1 Si": 8}, "bonds_to_the_slab_Å": {"F–Mo": "2.18 to 2.19", "F–Si": "1.60 to 1.71"}, "to_the_nearest_other_copy_Å": "2.38 to 2.46", "mean_bader_charge_e": -0.82, "work_function_eV": 6.38, "largest_move_of_a_slab_atom_Å": 0.91, "the_last_copy_is_bonded": "F to 1 Mo and 1 Si", "the_last_copy's_wavenumbers_cm-1": "241 358 502", "structure_Å": "F 6.61 3.25 1.00; F 5.20 9.62 1.14; F 9.02 4.43 1.85; F 5.20 1.14 1.14; F 1.03 1.60 1.84; F -0.86 5.39 1.00; F 6.82 5.55 1.84; F 1.03 10.08 1.84; F 2.82 8.38 1.84; F 4.65 4.60 1.14; F -3.34 10.25 1.14; F 1.21 3.97 1.14; F 7.12 8.22 1.00; F 9.19 6.79 1.14; F 5.03 7.25 1.85; F 3.13 2.57 1.00; F -1.17 11.20 1.85; F -1.38 8.90 1.00; F 2.61 6.08 1.00; F 0.65 7.43 1.14; F -1.17 2.73 1.85; F 10.60 0.43 1.00; F 8.64 1.77 1.14; F 7.12 -0.26 1.00"}}, {"copies": 26, "per_nm²": 19.2, "mean_of_all_copies_eV": {"rev-vdW-DF2": -3.51, "r²SCAN+rVV10": -3.76, "optB88-vdW": -3.59, "RPBE": -3.11}, "in_rev-vdW-DF2": {"copies_by_their_bonds": {"F to 1 Mo and 1 Si": 14, "F to 1 Si": 8, "F to 2 Mo and 1 Si": 2, "F to 1 Mo and 2 Si": 2}, "bonds_to_the_slab_Å": {"F–Mo": "2.14 to 2.52", "F–Si": "1.59 to 2.23"}, "to_the_nearest_other_copy_Å": "2.35 to 2.45", "mean_bader_charge_e": -0.82, "work_function_eV": 6.43, "largest_move_of_a_slab_atom_Å": 1.26, "the_last_copy_is_bonded": "F to 1 Mo and 2 Si", "the_last_copy's_wavenumbers_cm-1": "208 336 385", "structure_Å": "F 5.47 7.37 2.32; F 3.48 10.70 1.22; F 5.61 9.31 0.89; F -1.81 8.78 0.87; F 7.62 7.94 1.27; F 5.56 0.86 0.94; F 4.26 4.77 1.22; F 1.53 3.65 0.93; F -0.42 5.10 1.27; F 2.88 -0.39 1.80; F 8.47 1.95 1.16; F 6.36 5.05 2.40; F 10.20 0.31 0.90; F -3.49 10.41 1.16; F 3.46 2.24 1.22; F -2.42 6.43 0.91; F 6.02 3.16 0.82; F 1.20 1.51 2.01; F 9.42 4.43 2.32; F 10.86 2.44 1.79; F 2.40 7.89 2.44; F 0.31 7.58 1.23; F 1.21 10.04 2.00; F 2.07 6.02 0.82; F 7.75 4.73 0.51; F 3.79 7.62 0.54"}}, {"copies": 27, "per_nm²": 20.0, "mean_of_all_copies_eV": {"rev-vdW-DF2": -3.47, "r²SCAN+rVV10": -3.72, "optB88-vdW": -3.56, "RPBE": -3.08}, "in_rev-vdW-DF2": {"copies_by_their_bonds": {"F to 1 Mo and 1 Si": 14, "F to 1 Si": 10, "F to 2 Mo and 1 Si": 2, "F to 3 Mo": 1}, "bonds_to_the_slab_Å": {"F–Mo": "2.10 to 2.50", "F–Si": "1.58 to 1.82"}, "to_the_nearest_other_copy_Å": "2.27 to 2.52", "copies_under_a_slab_atom": 1, "mean_bader_charge_e": -0.82, "work_function_eV": 6.54, "largest_move_of_a_slab_atom_Å": 1.61, "the_last_copy_is_bonded": "F to 3 Mo", "the_last_copy's_wavenumbers_cm-1": "181 311 429", "structure_Å": "F 7.83 1.93 1.54; F -0.78 5.21 1.10; F 1.12 3.64 0.96; F -3.24 10.41 1.16; F 9.01 5.13 2.26; F -1.62 7.13 2.60; F 3.31 10.69 1.21; F 6.46 9.64 1.03; F 3.31 2.54 1.14; F 3.02 -0.06 1.88; F 5.92 3.29 0.67; F 6.61 5.18 2.04; F 2.05 5.86 0.79; F 5.37 0.86 1.01; F 0.48 7.51 1.22; F -1.37 9.02 0.97; F 7.84 7.80 1.39; F 4.27 4.98 1.26; F 1.13 9.89 1.96; F 5.57 7.56 2.22; F 4.56 8.62 0.33; F 2.84 7.85 1.91; F 10.10 2.72 2.14; F 9.33 0.28 2.65; F 1.15 1.57 2.07; F 10.95 0.88 0.88; F 8.68 3.94 0.06"}}], "denser_layers": "With 28 copies DFT's relaxations left no such layer: one of the slab's atoms left its site (7 starts). So the last row is where the search ended, and a real layer may saturate before or after it.", "lower_structures": ["In rev-vdW-DF2, with 27 in the cell, a start in which one of the slab's atoms left its site ended 2.29 eV a cell lower, so that layer is at best metastable."], "whether_the_methods_agree_on_further_copies": {"margin_eV": 0.05, "on_each_member's_sign": {"agree": 3, "disagree": 0}, "on_each_pair's_order": {"agree": 2, "disagree": 0, "too_close_to_tell": 1}}, "doubts": ["Some of these results are doubtful; see the notes after them."], "notes_on_the_results": {"doubts": ["With 12, 16, 20, 24, 26, 27 in the cell, atoms of the slab move by up to 1.6 Å, which the listed structures don't show. So those energies include a lifting of atoms or a rebuilding of the face, which wasn't searched for itself. They can lie several eV a cell above the lowest, so no further copy's energy is listed between such a row and the next."]}, "run_times": ["a search for a fragment's layers with the learned potential PET-MAD (104 atoms): 5,550 s on 16 vCPUs (AMD EPYC).", "anneals by molecular dynamics, and relaxations with a learned potential, and not DFT, 10 runs (73 to 100 atoms): 98 to 136 s each on one shared H100.", "relaxations with a learned potential, and not DFT, 10 runs (73 to 100 atoms): 1 to 5 s each on one shared H100.", "rev-vdW-DF2 relaxation of a slab in our DFT code, 43 runs (72 to 100 atoms): 31 to 706 s each on 16 vCPUs (AMD EPYC).", "rev-vdW-DF2 single point on a slab in our DFT code, with a search for lower electronic states, 11 runs (72 to 99 atoms): 19 to 499 s each on 16 vCPUs (AMD EPYC, Intel Xeon).", "r²SCAN+rVV10 single point on a slab in our DFT code, with a search for lower electronic states, 10 runs (72 to 99 atoms): 95 to 704 s each on 16 vCPUs (AMD EPYC, Intel Xeon).", "optB88-vdW single point on a slab in our DFT code, with a search for lower electronic states, 10 runs (72 to 99 atoms): 30 to 87 s each on 16 vCPUs (AMD EPYC).", "RPBE single point on a slab in our DFT code, with a search for lower electronic states, 10 runs (72 to 99 atoms): 39 to 77 s each on 16 vCPUs (AMD EPYC).", "rev-vdW-DF2 force constants of an adsorbate by finite differences in our DFT code, 9 runs (73 to 99 atoms): 108 to 169 s each on 16 vCPUs (AMD EPYC)."]}